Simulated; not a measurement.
{"formula": "BaMgZnSi2", "space_group": "I-4m2", "property": "optical response and colour of a metal", "method": {"name": "r²SCAN", "program": "dft", "known_error": "In our tests on 21 metals, its reflectance near 633 nm missed the measured one by 4 percentage points in the median, but by 19 to 28 in copper, TiN and AuAl₂, and in an earlier test by 38 in VN."}, "notes": ["The spectrum is that of independent particles, without local fields or spin–orbit coupling. The free electrons' damping isn't calculated, but taken as 0.1 eV. The transitions between bands are smeared by 0.1 eV, and their lifetimes, which would smooth peaks and dips, are left out.", "A reflectance is a flat surface's at normal incidence, and the colour is that of its mirror reflection in daylight. They and ε are means over polarisations. The film is free-standing and has that mean ε, and the sunlight is AM1.5G. The sphere is far smaller than the wavelength, and a value for a range is a mean over photon energy.", "The lowest plasmon is taken as the first energy at which ε₁ rises through zero with an ε₂ under 2, or under 5 if that zero is sharp. The strongest peak of energy loss can lie far higher. Over 8 eV ε₁ often grazes zero, so the plasmon can be many eV wide, and another zero could have counted. Its energy hasn't been tested against measurement."], "values": {"unscreened_plasma_energy_of_free_electrons_eV": 2.52, "least_unscreened_plasma_energy_over_polarisations_eV": 2.33, "polarisation_of_plasmon_and_onset": "across c", "lowest_plasmon_eV": 12.54, "interband_onset_eV": null, "reflectance_percent": {"450 nm": 51, "550 nm": 49, "633 nm": 46, "650 nm": 46}, "permittivity_at_633_nm": {"ε1": 13, "ε2": 17}, "interband_ε2": {"0.5 eV": 19, "0.75 eV": 9.8, "1 eV": 9.3, "1.25 eV": 12, "1.5 eV": 17, "2 eV": 17, "3 eV": 19, "5 eV": 7.1}, "colour_CIELAB": {"L*": 76, "a*": -2, "b*": -2, "C*": 3}, "sunlight_absorbed_by_an_opaque_piece_percent": 53, "daylight_through_a_10_nm_film_percent": 21, "width_of_hyperbolic_range_eV": 0.0, "absorption_of_a_small_sphere_in_water_um2_per_um3": {"400 to 700 nm": 10, "700 to 1350 nm": 3.7}, "mean_interband_ε2_from_800_to_2500_nm": 12}, "structure": {"cell": {"a": 4.559, "c": 10.609}, "sites": [["Ba", "2a", 0, 0, 0], ["Mg", "2c", 0, 0.5, 0.25], ["Zn", "2d", 0, 0.5, 0.75], ["Si", "4e", 0, 0, 0.385]], "relaxed_in": "r²SCAN", "starting_structure": "a calculated one from the Open Quantum Materials Database"}, "ground_state": {"method": "r²SCAN", "program": "dft", "energy_above_hull_meV_per_atom": 15, "magnetic_order": "none"}, "notes_on_the_results": {"notes": ["The free electrons' plasma energy is 2.52 eV (2.6 across c and 2.3 along c). The plasmon is given for light polarised across c, where the crystal conducts best. That polarisation's ε₁ first rises through zero at 0.74 eV, but with an ε₂ of 12 that is too damped to count as a plasmon. The lowest zero that is sharp, or has little loss, is the plasmon at 12.54 eV.", "Up to 8 eV, the mean ε₂ of the transitions between bands has a local peak of 23 at 2.4 eV. For light polarised across c, the ε₂ of the transitions between bands is already over 1 at 0.3 eV, the lowest energy that is looked at, so no onset is given. A clear window, in which it stays under 1 just above the plasmon, is looked for only where the plasmon lies under 5 eV.", "At 633 nm, depending on the polarisation, it reflects 44% across c and 51% along c, a contrast of 7 points.", "The absorption of a small sphere of it in water has no strong, clear peak between 0.5 and 5 eV, but rises to 70 μm² per μm³ by 5 eV. The sphere's plasmon needs ε₁ near −3.5 and a small ε₂.", "From 3.02 eV to 3.43 eV, ε₁ is negative for one polarisation and positive for another, and that is the widest of several such stretches. But to count as hyperbolic it has to be larger in size than ε₂ in both, and no such range is 0.05 eV wide. Within that stretch it comes nearest at 3.32 eV, where ε is −1.2 + 15i across c and 2.5 + 22i along c."]}, "run_times": {"this_property": ["r²SCAN single point with independent-particle optics (5 atoms, 512 k-points, 58 bands, k·p interpolation between the k-points): 35 s on 4 vCPUs (AMD EPYC)."]}}